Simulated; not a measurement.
{"formula": "CdZn3Se4", "space_group": "P-43m", "property": "point defect", "of": {"defect": "Cd on Zn's site"}, "method": {"name": "r²SCAN supercell at one k-point, searched from several starting structures in PBEsol, corrected for its size, and set against HSE06's band edges", "program": "VASP 6.6.1, with our DFT code for the band edges and the permittivity, and pydefect 0.10.1 for the correction", "known_error": "This sort of defect wasn't checked systematically, but donors' levels deeper than 0.1 eV were 0.4 eV from measured ones on average, and anion vacancies' 0.6 eV; formation energies were 0.5 eV off for Schottky and Frenkel pairs, nearly all in halides, and a like calculation of neutral oxygen vacancies was 0.8 eV off."}, "notes": ["An electron that might trap itself beside it wasn't sought. Only the nearest neighbours are listed, so longer bonds may be left out.", "The remaining notes are on the crystal's structure and ground state.", "The gap in r²SCAN is typically 20 to 30% too narrow, by our tests."], "caution": "Some of these results are doubtful; see the notes after them.", "values": {"host_band_gap_eV": 2.1, "stable_charges": [0], "transition_levels": [], "formation_energy_with_fermi_level_at_valence_band_top_eV": {"0": 0.04}, "formation_energy_with_fermi_level_in_mid_gap_eV": 0.04, "growth_for_these_energies": {"favours_the_defect": "most", "chemical_potentials_from_elements_at_0_K_eV": {"Cd": 0.0, "Zn": -0.17}, "in_equilibrium_with": ["the phases into which the crystal would decompose, in its place", "solid CdSe from the Materials Project", "solid ZnSe from the Materials Project"]}}, "structure": {"cell": {"a": 5.783}, "sites": [["Cd", "1a", 0, 0, 0], ["Zn", "3c", 0, 0.5, 0.5], ["Se", "4e", 0.2615, 0.2615, 0.2615]], "relaxed_in": "r²SCAN", "starting_structure": "a calculated one from the Materials Project"}, "ground_state": {"method": "r²SCAN", "program": "our DFT code", "energy_above_hull_meV_per_atom": 14, "magnetic_order": "none"}, "notes_on_the_results": {"notes": ["Charges from +2 to −2 were calculated, in a supercell of 48 atoms whose images lie 10.0 Å apart. There, at one mean-value k-point, away from Γ, VASP relaxed 17 defect structures with PBEsol, and then, with r²SCAN, the best at each charge that the defect held. A relaxation stops, often at its first step in the second functional, once it is predicted to gain under 4 meV more in the first or 8 meV in the second, and that gain is counted. One that runs out of steps may have up to 50 meV left. The size correction (after Kumagai and Oba) uses a static permittivity of 9.7.", "Aligned by the mean electrostatic potential, HSE06's valence-band top lies 0.32 eV below r²SCAN's, and its conduction-band bottom 0.21 eV above r²SCAN's, whose gap is 1.57 eV with the supercell's settings. Unless it is said below, a deep level stays put while those edges move, so its depth changes by that edge's shift.", "The defect is neutral at every Fermi level, with no level in the gap.", "At a charge of 0, it has 4 Se at 2.62 Å, where Zn had 4 Se at 2.47 Å.", "These energies put the crystal 14 meV per atom above its competing phases of other formulas, which is within the functional's error, so it is taken as level with them, which narrows the chemical potentials' range or fixes them.", "With the Fermi level at the valence-band top, the formation energy is 1.53 eV at a charge of +2, 3.84 eV at −1 and 6.62 eV at −2. By these runs those charges are never stable, and in a larger cell the defect may not keep them.", "The remaining notes are on the crystal's structure and ground state.", "Learned potentials relaxed some other structures of this formula and put them higher, and DFT didn't calculate them, so one may still be lower."]}, "run_times": {"this_property": ["Our DFT code, r²SCAN single point (8 atoms, 54 k-points): 6 s on 4 vCPUs (Intel Xeon).", "Our DFT code, HSE06 single point (8 atoms, 54 k-points): 16 s on 16 vCPUs (Intel Xeon).", "Our DFT code, r²SCAN single point with band energies (8 atoms, 5×5×5 k-mesh, bands at 4 k-points): 6 s on 4 vCPUs (Intel Xeon).", "Our DFT code, r²SCAN DFPT Γ-point phonons, permittivity and Born charges with their ground state (8 atoms, 5×5×5 k-mesh, 7×7×7 k-mesh for the density and further k-points of its own for the field's response): 54 s on 16 vCPUs (Intel Xeon).", "pydefect, finite-size charge corrections, 17 runs: 2 to 5 s each on 4 vCPUs (AMD EPYC), summing to 50 s.", "Its runs, timed or not, include those on the perfect crystal, and any on an element, but not those behind its hull of competing phases."]}}